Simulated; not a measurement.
{"formula": "Sr3Ga2P4", "space_group": "C2/c", "property": "point defect", "of": {"defect": "Ga vacancy"}, "method": {"name": "r²SCAN supercell at one k-point, searched from several starting structures in PBEsol, corrected for its size, and set against HSE06's band edges", "program": "VASP 6.6.1, with our DFT code for the band edges and the permittivity, and pydefect 0.10.1 for the correction", "known_error": "This sort of defect wasn't checked systematically, but donors' levels deeper than 0.1 eV were 0.4 eV from measured ones on average, and anion vacancies' 0.6 eV; formation energies were 0.5 eV off for Schottky and Frenkel pairs, nearly all in halides, and a like calculation of neutral oxygen vacancies was 0.8 eV off."}, "notes": ["Charges from +3 to −3 were calculated, in a supercell of 54 atoms whose images lie 10.2 Å apart. There, at one mean-value k-point, away from Γ, VASP relaxed 51 defect structures with PBEsol, and then, with r²SCAN, the best at each charge that the defect held. A relaxation stops, often at its first step in the second functional, once it is predicted to gain under 4 meV more in the first or 8 meV in the second, and that gain is counted. One that runs out of steps may have up to 50 meV left. The size correction (after Kumagai and Oba) uses a static permittivity of 14.8 to 18.5 by axis.", "The remaining notes are on the crystal's structure and ground state.", "The gap in r²SCAN is typically 20 to 30% too narrow, by our tests."], "caution": "Some of these results are doubtful; see the notes after them.", "values": {"host_band_gap_eV": 1.77, "stable_charges": [3, 1, -3], "transition_levels": [{"charges": "+3/+1", "above_valence_band_eV": 0.2, "below_conduction_band_eV": 1.57}, {"charges": "+1/-3", "above_valence_band_eV": 0.78, "below_conduction_band_eV": 1.0}], "formation_energy_with_fermi_level_at_valence_band_top_eV": {"+3": 0.96, "+2": 1.4, "+1": 1.36, "0": 2.29, "-1": 3.05, "-2": 3.86, "-3": 4.47}, "formation_energy_with_fermi_level_in_mid_gap_eV": 1.81, "growth_for_these_energies": {"favours_the_defect": "most", "chemical_potentials_from_elements_at_0_K_eV": {"Ga": -0.72}, "in_equilibrium_with": ["solid Sr₃P₄ from the Materials Project"]}, "opposite_growth": {"chemical_potentials_from_elements_at_0_K_eV": {"Ga": -0.16}, "in_equilibrium_with": ["solid SrGa₄ from the Materials Project", "solid SrGa₂P₂ (structure by analogy)"], "adds_to_formation_energy_eV": 0.57}, "capture_of_a_carrier": {"charge_before": 0, "captures": "hole", "zero_phonon_line_eV": 0.92, "relaxation_energy_eV": 0.6, "mean_phonon_energy_meV": 19, "huang_rhys_factor": 32.0, "classical_barrier_to_nonradiative_capture_eV": 0.04, "emission_peak_if_radiative_eV": null, "emission_width_at_300_K_eV": null}}, "structure": {"cell": {"a": 13.201, "b": 10.219, "c": 6.661, "beta": 90.41}, "sites": [["Sr", "4e", 0, 0.1003, 0.25], ["Sr", "8f", 0.1235, 0.3712, 0.5393], ["Ga", "8f", 0.2037, 0.1205, 0.9174], ["P", "8f", 0.1194, 0.3231, 0.0224], ["P", "8f", 0.1581, 0.0817, 0.5757]], "relaxed_in": "r²SCAN", "starting_structure": "a calculated one from the Materials Project"}, "ground_state": {"method": "r²SCAN", "program": "our DFT code", "energy_above_hull_meV_per_atom": 0, "magnetic_order": "none"}, "notes_on_the_results": {"notes": ["Aligned by the mean electrostatic potential, HSE06's valence-band top lies 0.24 eV below r²SCAN's, and its conduction-band bottom 0.11 eV above r²SCAN's, whose gap is 1.42 eV with the supercell's settings. Unless it is said below, a deep level stays put while those edges move, so its depth changes by that edge's shift.", "The level (+3/+1) takes more than one electron at once (negative U), and there the charge +2 lies 0.23 eV higher. The level (+1/−3) takes more than one electron at once (negative U), and there the charge 0 lies 0.15 eV higher, −1 lies 0.13 eV higher and −2 lies 0.16 eV higher.", "At a charge of −3, its 4 nearest P (at first 2.38 to 2.45 Å away) move by up to 0.4 Å outwards. At a charge of +1, one P atom nearby moves 1.8 Å towards the site, and then has 2 P at 2.22 Å. At a charge of +3, one P atom nearby moves 2.4 Å, into the empty site, and then has 3 P at 2.23 to 2.26 Å.", "At a charge of −1 it or the atoms near it can rearrange, but the best such structure that was found misses being stable by 0.13 eV where it comes nearest: its 4 nearest P (at first 2.38 to 2.45 Å away) move by up to 0.4 Å outwards and 0.6 Å inwards, and two P have formed a bond of 2.27 Å.", "At a charge of 0 the defect can capture a hole from the valence-band top, which frees 0.92 eV. The atoms then move, by 5.9 amu^½ Å in mass-weighted distance, and give 0.60 eV to phonons, so the emission peaks at 0.32 eV. Of that relaxation, 0.05 eV is the correction for the cell's size, mostly for the ions' polarisation beyond it. The motion and its forces are only those within the cell. By the forces that set off that motion, the phonons' mean energy is 19 meV, and so the Huang–Rhys factor is 32. That makes the band 0.25 eV wide at half its height in the cold, and 0.42 eV at 300 K. The two states' parabolas cross 0.04 eV up, which is the classical barrier to capture without light. Any error in HSE06's gap passes into these energies. This capture is at the level (+1/0), 0.92 eV above the valence-band top and 0.85 eV below the conduction-band bottom. That isn't among the levels above, since the state at a charge of 0 misses being stable by 0.15 eV where it comes nearest. In that state, with one unpaired electron and 36% of the atoms' spin on one Ga, one P atom nearby moves 1.9 Å towards the site, and then has 2 P at 2.22 Å. Stiff modes rule the phonons' mean energy, so the Huang–Rhys factor is a lower bound. By these energies so much of what the capture frees goes to phonons that it would hardly give light, so its peak and width are only for information. In our tests in GaN, this method's emission peaks were 0.15 to 0.9 eV too low.", "At a charge of −1 or above, the vacancy's holes can bond the anions around it in many ways. So further starting structures brought those anions together, or moved one towards the empty site. The most promising new structures, if any, were also relaxed in r²SCAN, and count where it finds them clearly lower. A still lower one isn't ruled out. That near the valence-band top, and at so high a charge, (+3/+1) may not lie in the gap at all, given the error of the correction for the cell's size.", "With the Fermi level less than 0.29 eV below the conduction-band bottom its energy is below zero, so it would form until it had pushed the Fermi level back.", "The level (+3/+1) lies inside r²SCAN's own valence band, and would leave the gap if it moved with that edge to HSE06's. At a charge of +3 it has in effect become P on Ga's site beside a vacancy of P. No barrier to that change was calculated, so a plain vacancy may persist, with other levels. Only the nearest neighbours are listed, so longer bonds may be left out.", "The remaining notes are on the crystal's structure and ground state.", "Learned potentials relaxed some other structures of this formula and put them higher, and DFT didn't calculate them, so one may still be lower."]}, "run_times": {"this_property": ["Our DFT code, r²SCAN single point (18 atoms, 24 k-points): 11 s on 4 vCPUs (AMD EPYC).", "Our DFT code, HSE06 single point with band energies (18 atoms, 36 k-points, bands at 4 k-points): 2.8 min on 32 vCPUs (AMD EPYC).", "Our DFT code, r²SCAN single point with band energies (18 atoms, 50 k-points, bands at 4 k-points): 15 s on 4 vCPUs (AMD EPYC).", "Our DFT code, r²SCAN DFPT Γ-point phonons, permittivity and Born charges with their ground state (18 atoms, 32 k-points, further k-points of its own for the field's response): 2.4 min on 16 vCPUs (AMD EPYC).", "pydefect, finite-size charge corrections, 61 runs: 1 to 6 s each on 4 vCPUs, summing to 2.8 min.", "Its runs, timed or not, include those on the perfect crystal, and any on an element, but not those behind its hull of competing phases."]}}